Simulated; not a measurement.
{"formula": "RbTiO(PO4)", "space_group": "Pna2_1", "property": "point defect", "of": {"defect": "Nb on Ti's site", "site": ["Ti", "4a", 0.1287, 0.4986, 0.5675]}, "method": {"name": "DD-RSH-CAM supercell at one k-point, with the atoms held where r²SCAN left them after a search in PBEsol, and corrected for its size", "program": "Our DFT code for the hybrid's energies, with VASP 6.6.1 for the search and the defect's orbitals, our DFT code for the band gap and the permittivities, and pydefect 0.10.1 for the correction", "known_error": "Seventeen donors' levels were 0.19 eV from measured ones on average, but the six deeper than 0.1 eV were 0.4 off and the worst 1.7. Those checks against measurement, and any on this hybrid's levels in the notes, took its energies from VASP, and weren't repeated with our DFT code's, which are used here."}, "notes": ["Charges from +1 to −1 were calculated, in a supercell of 128 atoms whose images lie 12.4 Å apart. There, at one mean-value k-point, away from Γ, VASP relaxed eleven defect structures with PBEsol, and then, with r²SCAN, the best at each charge that the defect held. A relaxation stops, often at its first step in the second functional, once it is predicted to gain under 4 meV more in the first or 8 meV in the second, and that gain is counted. One that runs out of steps may have up to 50 meV left. The size correction (after Kumagai and Oba) uses a static permittivity of 13 to 28 by axis. Of two sites it is on the one that is lowest at a charge of +1, by 0.17 eV in PBEsol. Its other charges were started only there, and on another site its levels may differ.", "Only the nearest neighbours are listed, so longer bonds may be left out.", "The remaining notes are on the crystal's structure and ground state.", "In a wide-gap oxide of Ti, V, Nb, Ta, Mo or W, the gap in r²SCAN is typically 0 to 15% below the measured edge of absorption, by our tests."], "caution": "Some of these results are doubtful; see the notes after them.", "structure": {"cell": {"a": 12.981, "b": 6.525, "c": 10.551}, "sites": [["Rb", "4a", 0.1064, 0.1912, 0], ["Rb", "4a", 0.1165, 0.7828, 0.2487], ["Ti", "4a", 0.1287, 0.4986, 0.5675], ["Ti", "4a", 0.2466, 0.7622, 0.817], ["P", "4a", 0.0004, 0.3351, 0.3123], ["P", "4a", 0.1799, 0.0029, 0.5602], ["O", "4a", 0.0138, 0.4804, 0.4244], ["O", "4a", 0.0139, 0.5388, 0.6894], ["O", "4a", 0.095, 0.8035, 0.8337], ["O", "4a", 0.0978, 0.203, 0.292], ["O", "4a", 0.1133, 0.1922, 0.5887], ["O", "4a", 0.1141, 0.8136, 0.5301], ["O", "4a", 0.2208, 0.4589, 0.4306], ["O", "4a", 0.2227, 0.5511, 0.6837], ["O", "4a", 0.249, 0.4596, 0.1742], ["O", "4a", 0.2488, 0.5438, 0.9449]], "relaxed_in": "r²SCAN", "starting_structure": "a measured one from the Crystallography Open Database"}, "values": {"host_band_gap_eV": 6.95, "stable_charges": [1, 0], "further_charges_may_be_stable": true, "transition_levels": [{"charges": "+1/0", "above_valence_band_eV": 5.0, "below_conduction_band_eV": 1.94}]}, "ground_state": {"method": "r²SCAN", "program": "our DFT code", "energy_above_hull_meV_per_atom": 0, "magnetic_order": "none"}, "notes_on_the_results": {"notes": ["VASP then ran DD-RSH-CAM on three of the defect's structures and on the perfect cell, with the atoms held. Those are the states that were stable in r²SCAN or might become so, with any other spin that lay lowest in PBEsol but that neither of the two could hold, and the hybrid hasn't tested any other charge. The valence-band top is the perfect cell's highest level, moved by r²SCAN's step from its k-point to the true top, and the gap of 6.9 eV is DD-RSH-CAM's by our DFT code. DD-RSH-CAM's share of exact exchange falls from 100% at short range to 29% at long range, which is the inverse of the crystal's electronic permittivity, and is half way between at 0.4 Å. Where a band edge is made of d levels whose shell isn't full, DD-RSH-CAM's gap can be far too wide: by 1 to 3 eV in the monoxides from MnO to NiO (Liu et al., 2020, J. Phys.: Condens. Matter 32, 015502). In our tests it is 0.7 eV too wide in TiO₂, whose shell is empty, and in LiCoO₂, whose cobalt has no moment, it is 6.5 eV where HSE06 gives 4.2. Our DFT code then ran each of VASP's DD-RSH-CAM supercells again, with its own PAW files, starting from VASP's spins, and sought no other spin. The hybrid's energies and forces, the potentials for its size corrections and the perfect cell's levels are all our DFT code's. VASP's runs give only the shapes and heights of the defect's orbitals, which decide whether a state counts, and the atoms' shares of the spin.", "As the Fermi level rises through the gap, the defect's charge goes from +1 to 0. (+1/0) lies 5.00 eV above the valence-band top and 1.94 eV below the conduction-band bottom. No negative state was found to be stable in the gap.", "At a charge of +1, it has 6 O at 1.84 to 2.13 Å, where Ti had 6 O at 1.76 to 2.13 Å. At a charge of 0, with one unpaired electron and 90% of the atoms' spin on one Ti, it has 6 O at 1.84 to 2.16 Å, where Ti had 6 O at 1.76 to 2.13 Å.", "At a charge of 0, DD-RSH-CAM leaves a force of 3.8 eV/Å, net of any in the perfect cell, on an atom, so that state might gain up to some tenths of an eV by relaxing.", "Where Nb has a partly filled d or f shell, its levels are less sure, since its structures and spins come from semilocal functionals, and a hybrid too can misplace such a shell. At a charge of −1 the extra electrons spread widely from each of the search's usual starting structures that settled in PBEsol, whose conduction band lies too low. A DX centre isn't ruled out."]}, "run_times": {"this_property": ["Our DFT code, r²SCAN DFPT permittivity and Born charges with their ground state (64 atoms, 12 k-points, further k-points of its own for the field's response): 2.7 min on 16 vCPUs (Intel Xeon).", "Our DFT code, RPA@r²SCAN dielectric matrix at one q-point with its ground state (64 atoms, 2 k-points, 3,728 empty bands, 100 eV screening cutoff): 9.3 min on 16 vCPUs (Intel Xeon).", "Our DFT code, DD-RSH-CAM single point (64 atoms, 8 k-points): 3.7 min on 32 vCPUs (Intel Xeon).", "Our DFT code, r²SCAN single point (64 atoms, 12 k-points): 22 s on 4 vCPUs (AMD EPYC).", "Our DFT code, HSE06 single point (64 atoms, 8 k-points): 4.4 min on 32 vCPUs (Intel Xeon).", "Our DFT code, r²SCAN single point with band energies (64 atoms, 45 k-points, bands at 4 k-points): 23 s on 16 vCPUs (AMD EPYC).", "Our DFT code, r²SCAN DFPT Γ-point phonons, permittivity and Born charges with their ground state (64 atoms, 12 k-points, further k-points of its own for the field's response): 13 min on 16 vCPUs (Intel Xeon).", "pydefect, finite-size charge corrections, 13 runs: 2 to 4 s each on 4 vCPUs, summing to 31 s.", "pydefect, finite-size charge corrections, 2 runs: 4 s each on 16 vCPUs (AMD EPYC).", "Our DFT code, DD-RSH-CAM single point of a supercell, 3 runs (128 atoms, 1 k-point): 9.9 to 45 min each on 4 vCPUs (Intel Xeon), summing to 67 min.", "Our DFT code, DD-RSH-CAM single point of a supercell (128 atoms, 1 k-point, spin-polarised): 15 min on 16 vCPUs (Intel Xeon).", "Its runs, timed or not, include those on the perfect crystal, and the semilocal search for the defect's structures."]}}